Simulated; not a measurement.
{"series": "A molecule breaks one of a surface atom's bonds (the etchant: HCl; the proton's relay: none; the surface: α-cristobalite SiO₂(101) with 4.9 single silanols per nm²; the site: 1; the atom's end groups at first: F; the reacting element: Ge; the kind of bond: one to the solid; the earlier steps' gas: HF)", "what_changes": "the number of earlier steps on that atom", "about": "These values are gathered from the members' own records, and the series may have further members that aren't given here. A pair of members is compared in the methods that have both. The methods disagree on it if two put it in opposite orders, each by more than any stated margin, and it's otherwise too close to tell if one is within that margin. Signs are counted likewise. A percentage is null where the mean size is within the margin. Agreement between methods doesn't show that they're right.", "quantities": [{"quantity": "the barrier from the lowest earlier minimum on the surface to the saddle, in eV", "methods_and_checks": ["Plane-wave PAW DFT on slabs in VASP 6.6.1, with no zero-point terms. A learned potential proposed the structures, r²SCAN+rVV10 converged them, and any other method is a single point on those. Where 17 saddles from the same search were set against experiments, mostly for small molecules on silicon and metals, r²SCAN+rVV10's energy from the gas was off by 0.38 eV on average (70% of their mean size), and too low in 16. Against seven measured activation energies of eliminations from silanes, halodisilanes and germanes in the gas, r²SCAN+rVV10 with zero-point terms was off by 0.18 eV on average (8%), and missed our mark on the changes between like reactions (0.28 eV off, or about 100% of their mean size). On those molecules ωB97M-V (7%) and CCSD(T) (5%) met our marks. The highest step of one atom's removal didn't predict the measured activation energies of eight whole etches of Si and SiO₂, and missed our mark. Three of those, all by halogens or their atoms, had a stage for which no path to a stable product was found, and the other five were off by 0.8 eV on average (about 80%). These checks, and any counts of repeated searches, are from calculations in our DFT code, another code. The quickest 26 of 28 steps that were searched afresh in both codes had the same sort of outcome, though in one a search found only a part of the path. Their r²SCAN+rVV10 barriers and other energies differed by a mean 0.018 eV (under 2%), and by at most 0.05 eV but for two reaction energies (0.13 and 0.28 eV), whose searches probably found different products. The other 2 weren't compared. RPBE has no dispersion term, so can put a state that dispersion binds, as it does a large adsorbed molecule, far too high. The methods' agreement is therefore also counted without it. A value “on a cluster” is a hybrid's on the slab, corrected to the named method on a cluster that is cut from it, and so isn't independent of that hybrid's."], "members": [{"member": "0, (*O)₃GeF, bond to *O (a back bond)", "r²SCAN+rVV10": 0.99, "CCSD(T) on a cluster": 1.34, "HSE06-D3(BJ)": 1.1, "rev-vdW-DF2": 1.0, "RPBE": 1.13, "ωB97M-V on a cluster": 1.19}, {"member": "1, (*O)₂GeF₂, bond to *O (a back bond)", "r²SCAN+rVV10": 0.9, "CCSD(T) on a cluster": 1.28, "HSE06-D3(BJ)": 1.09, "rev-vdW-DF2": 0.93, "RPBE": 1.31, "ωB97M-V on a cluster": 1.15}, {"member": "2, (*O)GeF₃, bond to *O (a back bond)", "note": "Its own record lists a doubt. Its path starts after some of the surface's atoms have changed their bonds, whose barrier wasn't calculated. It counts from a form of the surface 0.27 eV below the prepared one.", "r²SCAN+rVV10": 1.14, "HSE06-D3(BJ)": 1.29, "rev-vdW-DF2": 1.12, "RPBE": 1.37, "ωB97M-V on a cluster": 1.37}], "agreement": {"margin": 0.03, "all methods but CCSD(T) on a cluster and RPBE and ωB97M-V on a cluster": {"on_each_member's_sign": {"agree": 3, "disagree": 0}, "on_each_pair's_order": {"agree": 2, "disagree": 0, "too_close_to_tell": 1}}, "all methods": {"on_each_member's_sign": {"agree": 3, "disagree": 0}, "on_each_pair's_order": {"agree": 2, "disagree": 1}}, "HSE06-D3(BJ) against r²SCAN+rVV10": {"on_each_member's_sign": {"agree": 3, "disagree": 0}, "on_each_pair's_order": {"agree": 2, "disagree": 0, "too_close_to_tell": 1}, "mean_difference": 0.15, "mean_absolute_difference_as_percent_of_the_mean_size": 14.9, "mean_absolute_difference_in_changes_between_members_as_percent_of_their_mean_size": 33.3}, "rev-vdW-DF2 against r²SCAN+rVV10": {"on_each_member's_sign": {"agree": 3, "disagree": 0}, "on_each_pair's_order": {"agree": 3, "disagree": 0}, "mean_difference": 0.00667, "mean_absolute_difference_as_percent_of_the_mean_size": 2.0, "mean_absolute_difference_in_changes_between_members_as_percent_of_their_mean_size": 20.8}, "RPBE against r²SCAN+rVV10": {"on_each_member's_sign": {"agree": 3, "disagree": 0}, "on_each_pair's_order": {"agree": 2, "disagree": 1}, "mean_difference": 0.26, "mean_absolute_difference_as_percent_of_the_mean_size": 25.7, "mean_absolute_difference_in_changes_between_members_as_percent_of_their_mean_size": 112.5}, "ωB97M-V on a cluster against r²SCAN+rVV10": {"on_each_member's_sign": {"agree": 3, "disagree": 0}, "on_each_pair's_order": {"agree": 3, "disagree": 0}, "mean_difference": 0.227, "mean_absolute_difference_as_percent_of_the_mean_size": 22.4, "mean_absolute_difference_in_changes_between_members_as_percent_of_their_mean_size": 20.8}, "CCSD(T) on a cluster against r²SCAN+rVV10": {"on_each_member's_sign": {"agree": 2, "disagree": 0}, "on_each_pair's_order": {"agree": 1, "disagree": 0}, "mean_difference": 0.365, "mean_absolute_difference_as_percent_of_the_mean_size": 38.6, "mean_absolute_difference_in_changes_between_members_as_percent_of_their_mean_size": 33.3}}}, {"quantity": "the largest rise on the whole way from the reactants to the products, any desorption included, in eV", "methods_and_checks": ["Plane-wave PAW DFT on slabs in VASP 6.6.1, with no zero-point terms. A learned potential proposed the structures, r²SCAN+rVV10 converged them, and any other method is a single point on those. Where 17 saddles from the same search were set against experiments, mostly for small molecules on silicon and metals, r²SCAN+rVV10's energy from the gas was off by 0.38 eV on average (70% of their mean size), and too low in 16. Against seven measured activation energies of eliminations from silanes, halodisilanes and germanes in the gas, r²SCAN+rVV10 with zero-point terms was off by 0.18 eV on average (8%), and missed our mark on the changes between like reactions (0.28 eV off, or about 100% of their mean size). On those molecules ωB97M-V (7%) and CCSD(T) (5%) met our marks. The highest step of one atom's removal didn't predict the measured activation energies of eight whole etches of Si and SiO₂, and missed our mark. Three of those, all by halogens or their atoms, had a stage for which no path to a stable product was found, and the other five were off by 0.8 eV on average (about 80%). These checks, and any counts of repeated searches, are from calculations in our DFT code, another code. The quickest 26 of 28 steps that were searched afresh in both codes had the same sort of outcome, though in one a search found only a part of the path. Their r²SCAN+rVV10 barriers and other energies differed by a mean 0.018 eV (under 2%), and by at most 0.05 eV but for two reaction energies (0.13 and 0.28 eV), whose searches probably found different products. The other 2 weren't compared. RPBE has no dispersion term, so can put a state that dispersion binds, as it does a large adsorbed molecule, far too high. The methods' agreement is therefore also counted without it. A value “on a cluster” is a hybrid's on the slab, corrected to the named method on a cluster that is cut from it, and so isn't independent of that hybrid's."], "members": [{"member": "0, (*O)₃GeF, bond to *O (a back bond)", "r²SCAN+rVV10": 0.99, "CCSD(T) on a cluster": 1.34, "HSE06-D3(BJ)": 1.1, "rev-vdW-DF2": 1.0, "RPBE": 1.13, "ωB97M-V on a cluster": 1.19}, {"member": "1, (*O)₂GeF₂, bond to *O (a back bond)", "r²SCAN+rVV10": 0.9, "CCSD(T) on a cluster": 1.28, "HSE06-D3(BJ)": 1.09, "rev-vdW-DF2": 0.93, "RPBE": 1.31, "ωB97M-V on a cluster": 1.15}, {"member": "2, (*O)GeF₃, bond to *O (a back bond)", "note": "Its own record lists a doubt. Its path starts after some of the surface's atoms have changed their bonds, whose barrier wasn't calculated. It counts from a form of the surface 0.27 eV below the prepared one.", "r²SCAN+rVV10": 1.14, "HSE06-D3(BJ)": 1.29, "rev-vdW-DF2": 1.12, "RPBE": 1.37, "ωB97M-V on a cluster": 1.37}], "agreement": {"margin": 0.03, "all methods but CCSD(T) on a cluster and RPBE and ωB97M-V on a cluster": {"on_each_member's_sign": {"agree": 3, "disagree": 0}, "on_each_pair's_order": {"agree": 2, "disagree": 0, "too_close_to_tell": 1}}, "all methods": {"on_each_member's_sign": {"agree": 3, "disagree": 0}, "on_each_pair's_order": {"agree": 2, "disagree": 1}}, "HSE06-D3(BJ) against r²SCAN+rVV10": {"on_each_member's_sign": {"agree": 3, "disagree": 0}, "on_each_pair's_order": {"agree": 2, "disagree": 0, "too_close_to_tell": 1}, "mean_difference": 0.15, "mean_absolute_difference_as_percent_of_the_mean_size": 14.9, "mean_absolute_difference_in_changes_between_members_as_percent_of_their_mean_size": 33.3}, "rev-vdW-DF2 against r²SCAN+rVV10": {"on_each_member's_sign": {"agree": 3, "disagree": 0}, "on_each_pair's_order": {"agree": 3, "disagree": 0}, "mean_difference": 0.00667, "mean_absolute_difference_as_percent_of_the_mean_size": 2.0, "mean_absolute_difference_in_changes_between_members_as_percent_of_their_mean_size": 20.8}, "RPBE against r²SCAN+rVV10": {"on_each_member's_sign": {"agree": 3, "disagree": 0}, "on_each_pair's_order": {"agree": 2, "disagree": 1}, "mean_difference": 0.26, "mean_absolute_difference_as_percent_of_the_mean_size": 25.7, "mean_absolute_difference_in_changes_between_members_as_percent_of_their_mean_size": 112.5}, "ωB97M-V on a cluster against r²SCAN+rVV10": {"on_each_member's_sign": {"agree": 3, "disagree": 0}, "on_each_pair's_order": {"agree": 3, "disagree": 0}, "mean_difference": 0.227, "mean_absolute_difference_as_percent_of_the_mean_size": 22.4, "mean_absolute_difference_in_changes_between_members_as_percent_of_their_mean_size": 20.8}, "CCSD(T) on a cluster against r²SCAN+rVV10": {"on_each_member's_sign": {"agree": 2, "disagree": 0}, "on_each_pair's_order": {"agree": 1, "disagree": 0}, "mean_difference": 0.365, "mean_absolute_difference_as_percent_of_the_mean_size": 38.6, "mean_absolute_difference_in_changes_between_members_as_percent_of_their_mean_size": 33.3}}}, {"quantity": "the saddle's energy from the gas, in eV", "methods_and_checks": ["Plane-wave PAW DFT on slabs in VASP 6.6.1, with no zero-point terms. A learned potential proposed the structures, r²SCAN+rVV10 converged them, and any other method is a single point on those. Where 17 saddles from the same search were set against experiments, mostly for small molecules on silicon and metals, r²SCAN+rVV10's energy from the gas was off by 0.38 eV on average (70% of their mean size), and too low in 16. Against seven measured activation energies of eliminations from silanes, halodisilanes and germanes in the gas, r²SCAN+rVV10 with zero-point terms was off by 0.18 eV on average (8%), and missed our mark on the changes between like reactions (0.28 eV off, or about 100% of their mean size). On those molecules ωB97M-V (7%) and CCSD(T) (5%) met our marks. The highest step of one atom's removal didn't predict the measured activation energies of eight whole etches of Si and SiO₂, and missed our mark. Three of those, all by halogens or their atoms, had a stage for which no path to a stable product was found, and the other five were off by 0.8 eV on average (about 80%). These checks, and any counts of repeated searches, are from calculations in our DFT code, another code. The quickest 26 of 28 steps that were searched afresh in both codes had the same sort of outcome, though in one a search found only a part of the path. Their r²SCAN+rVV10 barriers and other energies differed by a mean 0.018 eV (under 2%), and by at most 0.05 eV but for two reaction energies (0.13 and 0.28 eV), whose searches probably found different products. The other 2 weren't compared. RPBE has no dispersion term, so can put a state that dispersion binds, as it does a large adsorbed molecule, far too high. The methods' agreement is therefore also counted without it. A value “on a cluster” is a hybrid's on the slab, corrected to the named method on a cluster that is cut from it, and so isn't independent of that hybrid's."], "members": [{"member": "0, (*O)₃GeF, bond to *O (a back bond)", "r²SCAN+rVV10": 0.49, "CCSD(T) on a cluster": 0.86, "HSE06-D3(BJ)": 0.61, "rev-vdW-DF2": 0.52, "RPBE": 0.97, "ωB97M-V on a cluster": 0.71}, {"member": "1, (*O)₂GeF₂, bond to *O (a back bond)", "r²SCAN+rVV10": 0.46, "CCSD(T) on a cluster": 0.92, "HSE06-D3(BJ)": 0.68, "rev-vdW-DF2": 0.54, "RPBE": 1.22, "ωB97M-V on a cluster": 0.77}, {"member": "2, (*O)GeF₃, bond to *O (a back bond)", "note": "Its own record lists a doubt. Its path starts after some of the surface's atoms have changed their bonds, whose barrier wasn't calculated. It counts from a form of the surface 0.27 eV below the prepared one.", "r²SCAN+rVV10": 0.79, "HSE06-D3(BJ)": 0.94, "rev-vdW-DF2": 0.78, "RPBE": 1.4, "ωB97M-V on a cluster": 1.02}], "agreement": {"margin": 0.03, "all methods but CCSD(T) on a cluster and RPBE and ωB97M-V on a cluster": {"on_each_member's_sign": {"agree": 3, "disagree": 0}, "on_each_pair's_order": {"agree": 2, "disagree": 0, "too_close_to_tell": 1}}, "all methods": {"on_each_member's_sign": {"agree": 3, "disagree": 0}, "on_each_pair's_order": {"agree": 2, "disagree": 0, "too_close_to_tell": 1}}, "HSE06-D3(BJ) against r²SCAN+rVV10": {"on_each_member's_sign": {"agree": 3, "disagree": 0}, "on_each_pair's_order": {"agree": 2, "disagree": 0, "too_close_to_tell": 1}, "mean_difference": 0.163, "mean_absolute_difference_as_percent_of_the_mean_size": 28.2, "mean_absolute_difference_in_changes_between_members_as_percent_of_their_mean_size": 30.3}, "rev-vdW-DF2 against r²SCAN+rVV10": {"on_each_member's_sign": {"agree": 3, "disagree": 0}, "on_each_pair's_order": {"agree": 2, "disagree": 0, "too_close_to_tell": 1}, "mean_difference": 0.0333, "mean_absolute_difference_as_percent_of_the_mean_size": 6.9, "mean_absolute_difference_in_changes_between_members_as_percent_of_their_mean_size": 27.3}, "RPBE against r²SCAN+rVV10": {"on_each_member's_sign": {"agree": 3, "disagree": 0}, "on_each_pair's_order": {"agree": 2, "disagree": 0, "too_close_to_tell": 1}, "mean_difference": 0.617, "mean_absolute_difference_as_percent_of_the_mean_size": 106.3, "mean_absolute_difference_in_changes_between_members_as_percent_of_their_mean_size": 84.8}, "ωB97M-V on a cluster against r²SCAN+rVV10": {"on_each_member's_sign": {"agree": 3, "disagree": 0}, "on_each_pair's_order": {"agree": 2, "disagree": 0, "too_close_to_tell": 1}, "mean_difference": 0.253, "mean_absolute_difference_as_percent_of_the_mean_size": 43.7, "mean_absolute_difference_in_changes_between_members_as_percent_of_their_mean_size": 27.3}, "CCSD(T) on a cluster against r²SCAN+rVV10": {"on_each_member's_sign": {"agree": 2, "disagree": 0}, "on_each_pair's_order": {"agree": 0, "disagree": 0, "too_close_to_tell": 1}, "mean_difference": 0.415, "mean_absolute_difference_as_percent_of_the_mean_size": 87.4, "mean_absolute_difference_in_changes_between_members_as_percent_of_their_mean_size": null}}}, {"quantity": "the adsorption energy, in eV", "methods_and_checks": ["Plane-wave PAW DFT on slabs in VASP 6.6.1, with no zero-point terms. A learned potential proposed the structures, r²SCAN+rVV10 converged them, and any other method is a single point on those. Where 17 saddles from the same search were set against experiments, mostly for small molecules on silicon and metals, r²SCAN+rVV10's energy from the gas was off by 0.38 eV on average (70% of their mean size), and too low in 16. Against seven measured activation energies of eliminations from silanes, halodisilanes and germanes in the gas, r²SCAN+rVV10 with zero-point terms was off by 0.18 eV on average (8%), and missed our mark on the changes between like reactions (0.28 eV off, or about 100% of their mean size). On those molecules ωB97M-V (7%) and CCSD(T) (5%) met our marks. The highest step of one atom's removal didn't predict the measured activation energies of eight whole etches of Si and SiO₂, and missed our mark. Three of those, all by halogens or their atoms, had a stage for which no path to a stable product was found, and the other five were off by 0.8 eV on average (about 80%). These checks, and any counts of repeated searches, are from calculations in our DFT code, another code. The quickest 26 of 28 steps that were searched afresh in both codes had the same sort of outcome, though in one a search found only a part of the path. Their r²SCAN+rVV10 barriers and other energies differed by a mean 0.018 eV (under 2%), and by at most 0.05 eV but for two reaction energies (0.13 and 0.28 eV), whose searches probably found different products. The other 2 weren't compared. RPBE has no dispersion term, so can put a state that dispersion binds, as it does a large adsorbed molecule, far too high. The methods' agreement is therefore also counted without it. A value “on a cluster” is a hybrid's on the slab, corrected to the named method on a cluster that is cut from it, and so isn't independent of that hybrid's."], "members": [{"member": "0, (*O)₃GeF, bond to *O (a back bond)", "r²SCAN+rVV10": -0.5, "CCSD(T) on a cluster": -0.48, "HSE06-D3(BJ)": -0.49, "rev-vdW-DF2": -0.47, "RPBE": -0.16, "ωB97M-V on a cluster": -0.48}, {"member": "1, (*O)₂GeF₂, bond to *O (a back bond)", "r²SCAN+rVV10": -0.44, "CCSD(T) on a cluster": -0.36, "HSE06-D3(BJ)": -0.41, "rev-vdW-DF2": -0.39, "RPBE": -0.08, "ωB97M-V on a cluster": -0.38}, {"member": "2, (*O)GeF₃, bond to *O (a back bond)", "note": "Its own record lists a doubt. Its path starts after some of the surface's atoms have changed their bonds, whose barrier wasn't calculated. It counts from a form of the surface 0.27 eV below the prepared one.", "r²SCAN+rVV10": -0.36, "HSE06-D3(BJ)": -0.35, "rev-vdW-DF2": -0.33, "RPBE": 0.03, "ωB97M-V on a cluster": -0.34}], "agreement": {"margin": 0.03, "all methods but CCSD(T) on a cluster and RPBE and ωB97M-V on a cluster": {"on_each_member's_sign": {"agree": 3, "disagree": 0}, "on_each_pair's_order": {"agree": 3, "disagree": 0}}, "all methods": {"on_each_member's_sign": {"agree": 2, "disagree": 0, "too_close_to_tell": 1}, "on_each_pair's_order": {"agree": 3, "disagree": 0}}, "HSE06-D3(BJ) against r²SCAN+rVV10": {"on_each_member's_sign": {"agree": 3, "disagree": 0}, "on_each_pair's_order": {"agree": 3, "disagree": 0}, "mean_difference": 0.0167, "mean_absolute_difference_as_percent_of_the_mean_size": 3.8, "mean_absolute_difference_in_changes_between_members_as_percent_of_their_mean_size": 14.3}, "rev-vdW-DF2 against r²SCAN+rVV10": {"on_each_member's_sign": {"agree": 3, "disagree": 0}, "on_each_pair's_order": {"agree": 3, "disagree": 0}, "mean_difference": 0.0367, "mean_absolute_difference_as_percent_of_the_mean_size": 8.5, "mean_absolute_difference_in_changes_between_members_as_percent_of_their_mean_size": 14.3}, "RPBE against r²SCAN+rVV10": {"on_each_member's_sign": {"agree": 2, "disagree": 0, "too_close_to_tell": 1}, "on_each_pair's_order": {"agree": 3, "disagree": 0}, "mean_difference": 0.363, "mean_absolute_difference_as_percent_of_the_mean_size": 83.8, "mean_absolute_difference_in_changes_between_members_as_percent_of_their_mean_size": 35.7}, "ωB97M-V on a cluster against r²SCAN+rVV10": {"on_each_member's_sign": {"agree": 3, "disagree": 0}, "on_each_pair's_order": {"agree": 3, "disagree": 0}, "mean_difference": 0.0333, "mean_absolute_difference_as_percent_of_the_mean_size": 7.7, "mean_absolute_difference_in_changes_between_members_as_percent_of_their_mean_size": 28.6}, "CCSD(T) on a cluster against r²SCAN+rVV10": {"on_each_member's_sign": {"agree": 2, "disagree": 0}, "on_each_pair's_order": {"agree": 1, "disagree": 0}, "mean_difference": 0.05, "mean_absolute_difference_as_percent_of_the_mean_size": 10.6, "mean_absolute_difference_in_changes_between_members_as_percent_of_their_mean_size": 100.0}}}, {"quantity": "the reaction energy, in eV", "methods_and_checks": ["Plane-wave PAW DFT on slabs in VASP 6.6.1, with no zero-point terms. A learned potential proposed the structures, r²SCAN+rVV10 converged them, and any other method is a single point on those. Where 17 saddles from the same search were set against experiments, mostly for small molecules on silicon and metals, r²SCAN+rVV10's energy from the gas was off by 0.38 eV on average (70% of their mean size), and too low in 16. Against seven measured activation energies of eliminations from silanes, halodisilanes and germanes in the gas, r²SCAN+rVV10 with zero-point terms was off by 0.18 eV on average (8%), and missed our mark on the changes between like reactions (0.28 eV off, or about 100% of their mean size). On those molecules ωB97M-V (7%) and CCSD(T) (5%) met our marks. The highest step of one atom's removal didn't predict the measured activation energies of eight whole etches of Si and SiO₂, and missed our mark. Three of those, all by halogens or their atoms, had a stage for which no path to a stable product was found, and the other five were off by 0.8 eV on average (about 80%). These checks, and any counts of repeated searches, are from calculations in our DFT code, another code. The quickest 26 of 28 steps that were searched afresh in both codes had the same sort of outcome, though in one a search found only a part of the path. Their r²SCAN+rVV10 barriers and other energies differed by a mean 0.018 eV (under 2%), and by at most 0.05 eV but for two reaction energies (0.13 and 0.28 eV), whose searches probably found different products. The other 2 weren't compared. RPBE has no dispersion term, so can put a state that dispersion binds, as it does a large adsorbed molecule, far too high. The methods' agreement is therefore also counted without it. A value “on a cluster” is a hybrid's on the slab, corrected to the named method on a cluster that is cut from it, and so isn't independent of that hybrid's."], "members": [{"member": "0, (*O)₃GeF, bond to *O (a back bond)", "note": "It's to the lowest product found, which is at another bond or site than the path. The path's own is -0.01 eV in r²SCAN+rVV10.", "r²SCAN+rVV10": -0.42, "HSE06-D3(BJ)": -0.37, "rev-vdW-DF2": -0.36, "RPBE": 0.09}, {"member": "1, (*O)₂GeF₂, bond to *O (a back bond)", "r²SCAN+rVV10": -0.48, "CCSD(T) on a cluster": -0.34, "HSE06-D3(BJ)": -0.46, "rev-vdW-DF2": -0.49, "RPBE": -0.39, "ωB97M-V on a cluster": -0.37}, {"member": "2, (*O)GeF₃, bond to *O (a back bond)", "note": "Its own record lists a doubt. Its path starts after some of the surface's atoms have changed their bonds, whose barrier wasn't calculated. It counts from a form of the surface 0.27 eV below the prepared one. It's to the lowest product found. The path's own is +0.29 eV in r²SCAN+rVV10.", "r²SCAN+rVV10": 0.13, "HSE06-D3(BJ)": 0.03, "rev-vdW-DF2": -0.07, "RPBE": -0.67}], "agreement": {"margin": 0.03, "all methods but RPBE and CCSD(T) on a cluster and ωB97M-V on a cluster": {"on_each_member's_sign": {"agree": 2, "disagree": 1}, "on_each_pair's_order": {"agree": 3, "disagree": 0}}, "all methods": {"on_each_member's_sign": {"agree": 1, "disagree": 2}, "on_each_pair's_order": {"agree": 1, "disagree": 2}}, "HSE06-D3(BJ) against r²SCAN+rVV10": {"on_each_member's_sign": {"agree": 2, "disagree": 0, "too_close_to_tell": 1}, "on_each_pair's_order": {"agree": 3, "disagree": 0}, "mean_difference": -0.01, "mean_absolute_difference_as_percent_of_the_mean_size": 16.5, "mean_absolute_difference_in_changes_between_members_as_percent_of_their_mean_size": 24.6}, "rev-vdW-DF2 against r²SCAN+rVV10": {"on_each_member's_sign": {"agree": 2, "disagree": 1}, "on_each_pair's_order": {"agree": 3, "disagree": 0}, "mean_difference": -0.05, "mean_absolute_difference_as_percent_of_the_mean_size": 26.2, "mean_absolute_difference_in_changes_between_members_as_percent_of_their_mean_size": 42.6}, "RPBE against r²SCAN+rVV10": {"on_each_member's_sign": {"agree": 1, "disagree": 2}, "on_each_pair's_order": {"agree": 1, "disagree": 2}, "mean_difference": -0.0667, "mean_absolute_difference_as_percent_of_the_mean_size": 135.9, "mean_absolute_difference_in_changes_between_members_as_percent_of_their_mean_size": 214.8}}}]}